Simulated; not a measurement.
{"formula": "VN", "space_group": "Fm-3m", "property": "relaxed structure and ground state", "method": {"name": "r²SCAN0", "program": "dft", "in_general": "The crystal is relaxed with density functional theory in a plane-wave PAW code, using r²SCAN0, a hybrid of r²SCAN with a quarter of exact exchange, with spin. DFT starts from a learned potential's guess (PET-MAD or PET-OMat) where that lies near the starting structure, and from the starting structure too where the guess goes far. A few collinear magnetic orders are tried wherever a moment survives, and the relaxation keeps the starting symmetry unless such an order lowers it. All this is at 0 K, for perfectly ordered crystals, without zero-point energy, spin–orbit coupling, a Hubbard U or long-range dispersion forces. Here r²SCAN relaxes each crystal first and searches its magnetic orders. r²SCAN0 then relaxes it again on a coarser k-mesh, and its energy is corrected to the usual mesh by the change that r²SCAN shows between the two. In HSE06, where we tested it, that leaves an error of about 2 meV per atom in an insulator, and up to 20 in a metal. Where both functionals give a crystal no moments and a gap of over 0.15 eV, and r²SCAN shows that the coarser mesh displaces its structure, that is corrected in the same way."}, "caution": "Some of these results are doubtful; see the notes after them.", "structure": {"cell": {"a": 4.196}, "sites": [["V", "4a", 0, 0, 0], ["N", "4b", 0.5, 0.5, 0.5]], "relaxed_in": "r²SCAN0", "starting_structure": "a measured one from the Crystallography Open Database", "before_relaxation": {"space_group": "Fm-3m", "cell": {"a": 4.133}, "sites": [["V", "4a", 0, 0, 0], ["N", "4b", 0.5, 0.5, 0.5]]}}, "values": {"volume_Å3_per_atom": 9.23, "density_g_per_cm3": 5.84, "formation_energy_eV_per_atom": -1.618, "band_gap_eV": 2.69, "least_direct_gap_eV": 2.69, "magnetic_order": "antiferromagnetic", "net_spin_moment_μB_per_formula_unit": 0.0, "largest_atomic_spin_moment_μB": 1.43}, "measured": ["Measured at an unlisted temperature: a = 4.133 Å (Sharygin et al., Minerals, 2020; COD 1557477). The relaxed volume is 4.6% larger."], "notes_on_the_results": {"notes": ["Relaxed VN: space group Fm-3m, 2 atoms in the primitive cell, 9.23 Å³ per atom, 5.84 g/cm³", "Neighbours: V has 6 N at 2.10 Å and 12 V at 2.97 Å [VN₆ octahedron]. N has 6 V at 2.10 Å.", "Formation energy: −1.618 eV per atom, from bcc V (space group Im-3m, ferromagnetic in the lowest state that our search found in r²SCAN0, unlike the real metal) and N₂ molecules.", "Magnetism: antiferromagnetic, with no net moment. Spins are opposed in 2/3 of the V–V pairs at 2.97 Å and in 1/3 at 4.20 Å. The pairs that N bridges at over 140° are V–N–V at 4.20 Å (180°), 1/3 opposed. The moments within atomic spheres, whose radii are about 0.4 of each atom's shortest bond and so grow with it, are V ±1.43, N ±0.04 μB. r²SCAN's lowest order has no gap, so the orders were also searched in r²SCAN with a U, and its best with opposed spins was then relaxed in r²SCAN0, as were parallel spins. In r²SCAN0 it lies well below them, but parallel spins also have a lower state that wasn't relaxed, so no energy between orders is given. In r²SCAN itself, the best order with opposed spins lies 141 meV per V below parallel spins.", "The d or f electrons can settle in several states. Started from orbitals that a U had ordered, they end 144 meV per atom lower than from the usual start, before r²SCAN0 moves any atom, and that state is given. The U itself isn't in the result.", "This state strains the crystal by up to 2.8%, which is averaged out in the structure above. Before that averaging, V has 6 N (1 at 2.03, 1 at 2.05 and 4 at 2.13 Å).", "r²SCAN0 began from r²SCAN's result, and ran on a coarser k-mesh. r²SCAN makes this crystal a metal, unlike r²SCAN0, so it can't correct the energy for that mesh, which may leave it off by a few meV per atom.", "r²SCAN had relaxed the crystal to 8.91 Å³ per atom.", "Band gap (r²SCAN0): 2.69 eV, direct. That is in the zone of the magnetic cell, which is 4 times as large as the crystal's primitive cell and folds its bands. On this structure r²SCAN has no gap."]}, "run_times": {"this_calculation": ["r²SCAN single point, 21 runs: from 1 s (2 atoms, 15×15×15 k-mesh, light settings) to 51 s (8 atoms, 1,152 k-points, spin-polarised) on 4 vCPUs, summing to 6.0 min.", "r²SCAN single point, 3 runs (8 atoms, spin-polarised): from 13 s to 41 s (both of those: 3,456 k-points) on 16 vCPUs, summing to 69 s.", "r²SCAN relaxation, 6 runs (spin-polarised): from 15 s (2 atoms, 17×17×17 k-mesh, 5 steps) to 36 s (2 atoms, 23×23×23 k-mesh, 5 steps) on 4 vCPUs, summing to 2.4 min.", "r²SCAN relaxation, 6 runs (spin-polarised): from 16 s (8 atoms, 600 k-points, 6 steps) to 1.8 min (8 atoms, 3,456 k-points, 8 steps) on 16 vCPUs, summing to 4.7 min.", "r²SCAN relaxation, with its SCF unconverged (2 atoms, 17×17×17 k-mesh, spin-polarised, 4 steps): 34 s on 4 vCPUs (Intel Xeon).", "r²SCAN+U single point, 17 runs: from 2 s (2 atoms, 8×8×8 k-mesh, spin-polarised) to 3.8 min (8 atoms, 864 k-points, spin-polarised) on 4 vCPUs (Intel Xeon), summing to 9.5 min.", "r²SCAN+U search for the lowest filling of the orbitals, 2 runs (spin-polarised, light settings): 3 s (2 atoms, 5×5×5 k-mesh) and 7 s (8 atoms, 32 k-points) on 4 vCPUs (Intel Xeon).", "r²SCAN0 single point, 9 runs (spin-polarised): from 1.8 min (2 atoms, 3,456 k-points) to 14 h (4 atoms, 1,728 k-points) on 16 vCPUs, summing to 15 h.", "PBEsol+U single point, 12 runs (spin-polarised): from 1 s (2 atoms, 5×5×5 k-mesh) to 3 s (8 atoms, 32 k-points) on 4 vCPUs (Intel Xeon), summing to 23 s.", "PBEsol+U search for the lowest filling of the orbitals, 4 runs (spin-polarised, light settings): from 6 s (2 atoms, 5×5×5 k-mesh) to 86 s (8 atoms, 32 k-points) on 4 vCPUs (Intel Xeon), summing to 2.4 min.", "r²SCAN0 relaxation, 3 runs (spin-polarised, 6 steps): from 8.2 min (2 atoms, 3,456 k-points) to 24 min (8 atoms, 864 k-points) on 16 vCPUs (AMD EPYC), summing to 48 min.", "r²SCAN single point with band energies (8 atoms, 1,152 k-points, bands at 278 k-points, spin-polarised): 19 s on 16 vCPUs (AMD EPYC).", "r²SCAN0 single point with band energies, 2 runs (8 atoms, 245 k-points, spin-polarised): 2.9 min (bands at 7 k-points) and 3.1 min (bands at 2 k-points) on 16 vCPUs.", "Together these used 251 vCPU-hours."]}}